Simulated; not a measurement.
{"formula": "C10H3Cl6NO", "space_group": "P2_1", "property": "effective masses", "method": {"name": "r²SCAN+rVV10 without spin–orbit coupling or phonons, as the bare bands' conductivity masses, averaged over each edge's carriers at 300 K", "program": "The DFT code and BoltzTraP2 26.3.1"}, "notes": ["A carrier's mass is the harmonic mean over directions.", "The distance to the next band is the least at one k-point, among the states within 0.1 eV of the edge.", "A density-of-states mass gives the effective density of states at 300 K, and can lie under the conductivity mass where a band isn't parabolic.", "Values are capped at 50 mₑ. A heavier mass is only rough, and the interpolation's noise can make it far too light.", "Coordinates of k are in the reciprocal axes of the conventional cell.", "The remaining notes are on the crystal's structure and ground state.", "In a crystal of molecules, the gap in r²SCAN+rVV10 was typically 35 to 45% narrower than by G₀W₀ in our tests."], "structure": {"cell": {"a": 8.721, "b": 7.666, "c": 9.806, "beta": 98.86}, "sites": [["C", "2a", 0.0038, 0.0232, 0.1012], ["C", "2a", 0.0844, 0.025, 0.986], ["C", "2a", 0.1098, 0.9969, 0.2181], ["C", "2a", 0.2388, 1, 0.0364], ["C", "2a", 0.3107, 0.3783, 0.5927], ["C", "2a", 0.36, 0.5518, 0.6084], ["C", "2a", 0.3975, 0.9488, 0.2628], ["C", "2a", 0.4046, 0.2415, 0.6462], ["C", "2a", 0.4489, 0.7767, 0.281], ["C", "2a", 0.493, 0.0856, 0.3178], ["H", "2a", 0.095, 0.9877, 0.3248], ["H", "2a", 0.2611, 0.6791, 0.1815], ["H", "2a", 0.3644, 0.1081, 0.6338], ["O", "2a", 0.3621, 0.6416, 0.2278], ["N", "2a", 0.2541, 0.9813, 0.1776], ["Cl", "2a", 0.0068, 0.0469, 0.8166], ["Cl", "2a", 0.1288, 0.3296, 0.5064], ["Cl", "2a", 0.1923, 0.5453, 0.9075], ["Cl", "2a", 0.2396, 0.7203, 0.5457], ["Cl", "2a", 0.3933, 0.991, 0.9521], ["Cl", "2a", 0.4284, 0.2942, 0.2875]], "relaxed_in": "r²SCAN+rVV10", "starting_structure": "a measured one from the Crystallography Open Database"}, "values": {"electron_mass_mₑ": 6.2, "electron_masses_by_direction_mₑ": {"along b": 4.2, "at 2° from a": 6.8, "at 2° from the normal to the ab plane": 10}, "electron_density_of_states_mass_mₑ": 4.3, "effective_density_of_conduction_states_at_300_K_per_cm3": 2.2e+20, "conduction_bottom_at": "zone-boundary point k = (0, 0, 0.5)", "distance_to_the_next_conduction_band_eV": 0.15, "hole_mass_mₑ": 5.1, "hole_masses_by_direction_mₑ": {"along b": 3.2, "along a": 3.6, "normal to the ab plane": "over 50"}, "hole_density_of_states_mass_mₑ": 5.3, "effective_density_of_valence_states_at_300_K_per_cm3": 3.1e+20, "valence_top_at": "Γ", "distance_to_the_next_valence_band_eV": 0.17}, "ground_state": {"method": "r²SCAN+rVV10", "program": "dft", "energy_above_hull_meV_per_atom": 225, "magnetic_order": "none"}, "notes_on_the_results": {"notes": ["The valence band comes within 0.02 eV of its top at the zone-boundary point k = (0, 0, 0.5) too.", "Holes, whose edge lies at Γ: 3.19 mₑ along b, 3.65 along a and 1000 normal to the ab plane, with a harmonic mean of 5.10. Their band comes within 0.02 eV of that edge at the zone-boundary point k = (0, 0, 0.5), where the gap counts as direct. Their density-of-states mass, with all bands and valleys, is 5.32 mₑ. At the edge's own wavevector, the next band lies 0.37 eV lower. Among the states within 0.1 eV of the edge, that vertical distance falls to about 0.17 eV."], "on_the_method": {"known_error": "We have no test on crystals of molecules or on bands as narrow as its electrons' and holes', whose masses depend strongly on the functional, and whose real carriers often hop as small polarons."}}, "run_times": {"this_property": ["r²SCAN+rVV10 single point with band energies, 5 runs (42 atoms, 18 k-points): from 14 s (bands at 32 k-points) to 3.2 min (bands at 320 k-points) on 16 vCPUs, summing to 8.6 min.", "BoltzTraP2, band interpolation and Boltzmann transport (42 atoms, 4 bands, 403 irreducible k-points): 3 s on 4 vCPUs (AMD EPYC).", "Together these used 2.3 vCPU-hours."]}}